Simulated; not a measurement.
{"formula": "ZnPt2RhO6", "space_group": "Cmmm", "property": "band gap", "method": {"name": "HSE06, without phonons or spin–orbit coupling", "program": "dft", "known_error": "In our tests HSE06 left no gap in two magnets that are measured to have one of about 1 eV or more."}, "notes": ["The calculation keeps the crystal's symmetry, so it could miss a gap that needs orbitals or charges to order, or atoms to pair.", "Spin–orbit coupling, which is left out, can open a gap in a partly filled 4d or 5d shell.", "An atomic sphere holds only a third to three quarters of a 4d or 5d ion's spin.", "The remaining notes are on the crystal's structure and ground state.", "Without a U, r²SCAN can turn an insulating oxide or halide with moments into a metal.", "r²SCAN can give a metal moments that are too large, or that the real one lacks, and can choose the wrong order."], "caution": "The crystal's structure or ground state is in some doubt; see the notes after the results.", "structure": {"cell": {"a": 7.1, "b": 10.022, "c": 3.121}, "sites": [["Zn", "2a", 0, 0, 0], ["Pt", "4f", 0.25, 0.25, 0.5], ["Rh", "2b", 0.5, 0, 0], ["O", "4j", 0, 0.1487, 0.5], ["O", "8p", 0.2067, 0.3719, 0]], "relaxed_in": "r²SCAN", "starting_structure": "a calculated one from the Open Quantum Materials Database"}, "values": {"band_gap_eV": 0.0, "sizes_of_the_largest_moments_within_atomic_spheres_μB": {"Rh": 0.25}}, "ground_state": {"method": "r²SCAN", "program": "dft", "energy_above_hull_meV_per_atom": 69, "band_gap_eV": 0.0, "band_gap_with_spin_orbit_eV": 0.0, "magnetic_order": "ferromagnetic", "kind_of_order_is_decided_in_this_method": false}, "notes_on_the_results": {"notes": ["Neither spin has a gap at the Fermi level in HSE06.", "The remaining notes are on the crystal's structure and ground state.", "The magnetic order is undecided, since the lowest states are too close to rank with confidence."]}, "run_times": {"this_property": ["HSE06 single point with band energies (10 atoms, 150 k-points, bands at 9 k-points, spin-polarised): 56 s on 16 vCPUs (AMD EPYC).", "PBEsol+U single point (10 atoms, 45 k-points, spin-polarised): 6 s on 4 vCPUs (AMD EPYC).", "HSE06 single point (10 atoms, 150 k-points, spin-polarised): 27 s on 16 vCPUs (AMD EPYC).", "Together these used 23 vCPU-minutes."]}}